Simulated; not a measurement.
{"series": "AlI3* → AlI2* + I* on CoAl(110)", "what_changes": "the layer that covers the face", "about": "These values are gathered from the members' own records, and the series may have further members that aren't given here. A pair of members is compared in the methods that have both. The methods disagree on it if two put it in opposite orders, each by more than any stated margin, and it's otherwise too close to tell if one is within that margin. Signs are counted likewise. A percentage is null where the mean size is within the margin. Agreement between methods doesn't show that they're right.", "quantities": [{"quantity": "the top above the free molecule, in eV", "methods_and_checks": ["Plane-wave PAW DFT. rev-vdW-DF2 made the structures and vibrations, from starts that learned potentials proposed, and r²SCAN+rVV10, optB88-vdW and RPBE are single points on those structures. optB88-vdW is close kin to rev-vdW-DF2, so their agreement shows little. RPBE has no dispersion, so it binds large fragments too weakly, to the slab and to each other. A star marks what is adsorbed. Energies are electronic, with no zero-point energy unless they say so. PET-MAD ran with D3 dispersion. A covered cell keeps its whole layer, and no barrier to getting through that is counted. Against 15 barriers of small molecules on Ru, Rh, Ir and NiAl, derived from measurements (three are those of functionals that match molecular beams, one of them RPBE), the mean absolute error was 0.41 eV (46% of the mean size) in rev-vdW-DF2, 0.50 (55%) in r²SCAN+rVV10, 0.35 (39%) in optB88-vdW and 0.16 (18%) in RPBE. On average rev-vdW-DF2 put the 7 from the gas 0.56 eV (77%) too low, the 5 splittings on the surface 0.29 eV (31%) too low and the 3 recombinations 0.28 eV (22%) too high. In rev-vdW-DF2, 29 differences between them of over 0.2 eV (0.87 on average) were 58% off, and 86% had the right sign. So rev-vdW-DF2 missed our pass mark (0.2 eV and 25%, with differences under 50% off and 85% right in sign). RPBE met it. Trends between faces are barely tested. No measured case had a halogen, a precursor or a large ligand, or was on Mo or a silicide. That check is of clean faces. Among spectators only two values were checked, water's binding among O on Ru and CO's barrier to burning among O on Rh (with 0.44 of a layer, against the measured 0.5), and the mean absolute error was 0.18 eV (20% of the mean size) in rev-vdW-DF2, 0.33 (37%) in r²SCAN+rVV10, 0.18 (21%) in optB88-vdW and 0.27 (30%) in RPBE. These are too few for a pass."], "members": [{"member": "none", "rev-vdW-DF2": -3.43, "r²SCAN+rVV10": -3.71, "optB88-vdW": -3.27, "RPBE": -1.98}, {"member": "CH2CHCH2*, 3 in the cell, or 3.3 a nm²", "note": "The Al–I distance is already 3.29 Å in the minimum before this saddle, which is past what counts as a bond. Its own record lists doubts.", "rev-vdW-DF2": -0.7, "r²SCAN+rVV10": -1.25, "optB88-vdW": -0.54, "RPBE": 1.63}, {"member": "I*, 3 in the cell, or 3.3 a nm²", "note": "Its own record lists doubts.", "rev-vdW-DF2": -2.52, "r²SCAN+rVV10": -2.69, "optB88-vdW": -2.46, "RPBE": -0.67}, {"member": "PF3*, 3 in the cell, or 3.3 a nm²", "note": "Its own record lists doubts. ", "r²SCAN+rVV10": -2.46, "optB88-vdW": -1.83, "RPBE": 0.61}, {"member": "CO*, 6 in the cell, or 6.6 a nm²", "note": "Its own record lists doubts. ", "rev-vdW-DF2": -0.92, "r²SCAN+rVV10": -1.2, "optB88-vdW": -0.87, "RPBE": 1.41}, {"member": "Cl*, 6 in the cell, or 6.6 a nm²", "note": "Its own record lists doubts. ", "rev-vdW-DF2": -0.72, "r²SCAN+rVV10": -0.79, "optB88-vdW": -0.74, "RPBE": 1.1}, {"member": "Al*, 13 in the cell, or 14.3 a nm²", "note": "Its own record lists doubts.", "rev-vdW-DF2": -2.69, "r²SCAN+rVV10": -2.63, "optB88-vdW": -2.73, "RPBE": -1.82}, {"member": "Co*, 16 in the cell, or 17.6 a nm²", "note": "The Al–I distance is already 3.43 Å in the minimum before this saddle, which is past what counts as a bond. Its own record lists doubts.", "rev-vdW-DF2": -4.23, "r²SCAN+rVV10": -4.98, "optB88-vdW": -4.12, "RPBE": -2.45}]}]}